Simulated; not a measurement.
{"defect": "interstitial Na", "place": "6.1 Å into the Si₀.₇₅Ge₀.₂₅ from interface 2, strained Si₀.₇₅Ge₀.₂₅(001) under SiO₂", "stack": "SiO₂ on strained Si₀.₇₅Ge₀.₂₅(001)", "series": ["interstitial Na in a stack of SiO₂ on strained Si₀.₇₅Ge₀.₂₅(001), by its depth at interface 2, strained Si₀.₇₅Ge₀.₂₅(001) under SiO₂"], "model": "The clean cell has 208 atoms and is 10.9 × 10.9 Å in the plane. It repeats 18 Å of Si₀.₇₅Ge₀.₂₅ and 12 Å of amorphous SiO₂, with no vacuum. In the plane the Si₀.₇₅Ge₀.₂₅ has r²SCAN's lattice constant of Si (a = 5.444 Å). The alloy is ordered, but its atoms that bond to the film's anions are all Si, and so are those that bear H. Its band edges are those of a 16-atom cell of another order, which in r²SCAN lay within 0.06 eV (about 10% of the gap) of the mean of six random 64-atom ones. The film is one small, fully bonded network of about 2.2 g/cm³, which stands in for the glass. The channel's atoms with one, two and three bonds to O number 2, 5 and 2 at interface 1, and 2, 5 and 0 at interface 2. The cell has the bonds of a model of SiO₂ on Si(001). That is one of 48 networks that were annealed by switching bonds under a model of springs, with six H atoms on chosen sorts of site. The learned potential PET-MAD relaxed the lowest, and r²SCAN chose among eight for a low energy, a clean gap, a small field in the channel and a usual density. The cell was aged until 47 anneals and pushes with PET-MAD proposed nothing that r²SCAN put 0.01 eV lower. r²SCAN then relaxed its atoms and its period. A real interface has many local structures, and this is only one. The disorder of so small a cell leaves a built-in field of about 0.5 V/nm in the film, in HSE06, which shifts its levels with depth. The alloy's order has two planes of pure Si and two of half Ge in turn, which a trend with depth will follow. The three planes beside interface 2 have no Ge.", "method": "Plane-wave PAW DFT in our DFT code, with waves that fade out about a cutoff of 510 eV and end at 561, the one k-point (¼, ¼, ¼) and 0.01 eV of Gaussian smearing. The meta-GGA r²SCAN and the screened hybrid HSE06 each relaxed all the atoms, at a fixed lattice. The learned potential PET-MAD, which knows no charge, relaxed 64 starts near this site and proposed 18 forms. Rough neutral single points, and then the relaxed states' orbitals, suggested which charges could be stable with the Fermi level between about -0.2 and 1.2 eV on HSE06's scale below. No charge past ±4 was tried, nor past ±2 in a cell that differs from the clean one only by an O atom or an added H. r²SCAN relaxed the likeliest forms, and some that were built by rule, with the charge +1 or 0. In each charge that it held, it also relaxed any new form among the lowest two that another learned potential found from those forms and 32 or more distortions. That search had two rounds, whose starts and forms are counted together, repeats included. The second had more and other distortions, and handed up to twice as many forms to r²SCAN. HSE06 relaxed the lowest of them and further starts, with the charge +1 or 0. Each charge's lowest state was then solved again, in every functional, with a free spin and a search for lower electronic states. A charge counts only if it stays at the defect. Its periodic images are removed by this study's own solution of Komsa and Pasquarello's model, with a Gaussian charge and a fitted dipole between layers of calculated permittivity, lined up at the far atoms. As a check, HSE06 relaxed each state again in a cell of twice the area, without that search. A layer's band edges are calculated apart, in the same functional on a k-mesh, and lined up by the potential at its inner atoms. They are the bulk material's, and lack a thin layer's confinement, though a monolayer's are those of the lone sheet. A crystal's have r²SCAN's shift from spin–orbit coupling, which nothing else has, and a glass's lie in the tails of its bands. No energy has vibrations or temperature.", "known_errors": "Against 10 measured levels of dangling bonds at Si and SiC under SiO₂, HSE06 was 0.58 eV off on average (28% of the gap). That failed our check, as it did no better between like cases than predicting no change. On Si its +1/0 levels were on average 0.31 eV too low (28%), and its 0/−1 levels 0.13 eV too high (12%). On SiC those of a C adatom over a second-layer C, which may not be the measured centre, were 2.01 eV too high (62%). Against 46 measured levels of main-group defects in bulk crystals, placed in the middle of such stacks' channels, HSE06 gave a value for 43, and was 0.13 eV off on average (7% of the gap). That missed our marks, but beat predicting no change between like cases. Against 24 measured levels of transition metals placed likewise, HSE06 was 0.18 eV off on average (13% of the gap). That passed our check. Against 9 measured levels in insulators, which are less surely assigned, HSE06 gave a value for 7, and was 0.54 eV off on average (8% of the insulator's calculated gap), mostly too low. That missed our marks, but beat predicting no change between like cases. Against 36 measured valence offsets at insulators, HSE06 was 0.73 eV off on average (36% of their size), mostly too low. That missed our marks, but beat predicting no change between like cases. HSE06's isotropic hyperfine couplings were a median of 22% from 9 measured ones. That missed our marks, but beat predicting no change between like cases. A 4×4 k-mesh moved r²SCAN's formation energies of seven defects by up to 0.03 eV (about 1%) in a stack on Si that is 12 Å wide, and a Si vacancy's by 0.18 eV (about 5%) in one of 11 Å. The search for forms had one round unless the method says two, and it can miss a lower one, above all in a glass. After one round, a harder search put some charge over 0.1 eV lower in r²SCAN in 18 of 70 random defects, by 0.55 eV on average (19% of those formation energies) and up to 1.3. After two, a third round did so in 8 of 50 others, by 0.47 eV on average (23% of those formation energies) and up to 1.0. A state with fewer than two unpaired electrons had our DFT code's light search for lower electronic states, and its standard one lowered none of 180 such states. In 139 defects, VASP's r²SCAN levels on the same structures differed by 0.02 eV on average (0.8% of the first layer's HSE06 gap).", "notes": ["None of the other charges that were tried gave HSE06 a deep level in that range. This cell can't show a shallow level."], "conventions": "Edges, levels and orbitals count from each functional's own valence edge of Si₀.₇₅Ge₀.₂₅, where that layer comes nearest to the defect. A formation energy has the Fermi level there, and exchanges atoms with bcc Na. A solid element has its r²SCAN structure, a dense k-mesh, and no spin unless it's Cr, Mn, Fe, Co or Ni. A hybrid's energy for a metal is a doubtful zero, as the program often warned there of an unstable state, and its search lowered Co and Ni by 0.1 to 0.3 eV an atom. Atoms keep their numbers in the clean stack. The near atoms' places count from the defect's centre, with z across the layers. Each is at its periodic image nearest that, so a bond may cross the cell's edge. An IAO charge is an atom's charge in our DFT code's intrinsic atomic orbitals.", "band_edges_eV": {"HSE06": {"Si₀.₇₅Ge₀.₂₅": {"valence": 0.0, "conduction": 0.91}, "amorphous SiO₂": {"valence": -4.41, "conduction": 3.06}}, "HISS": {"Si₀.₇₅Ge₀.₂₅": {"valence": 0.0, "conduction": 1.17}, "amorphous SiO₂": {"valence": -4.93, "conduction": 3.61}}, "TASK": {"Si₀.₇₅Ge₀.₂₅": {"valence": 0.0, "conduction": 0.84}, "amorphous SiO₂": {"valence": -4.16, "conduction": 4.34}}, "r²SCAN": {"Si₀.₇₅Ge₀.₂₅": {"valence": 0.0, "conduction": 0.57}, "amorphous SiO₂": {"valence": -3.79, "conduction": 2.57}}, "G₀W₀ from HSE06, in the bulk crystal, on HSE06's scale, with no like correction to the defect's levels": {"known_error": "G₀W₀'s edges aren't shown to be better than the hybrids'. It has no vertex terms or vibrations, its gap of Si is 1.41 eV, or 26% over the 1.12 measured at room temperature, and a start from r²SCAN made seven crystals' gaps 6 to 15% narrower.", "Si₀.₇₅Ge₀.₂₅": {"valence": -0.55, "conduction": 0.63}}}, "lowest held charges as the Fermi level rises through the gap of Si₀.₇₅Ge₀.₂₅": {"HSE06": ["+1"], "HISS": ["+1"], "TASK": ["+1"], "r²SCAN": ["+1"]}, "charge_states": [{"charge": "+1", "formation_energy_eV": {"HSE06": 1.21, "HISS": 1.11, "r²SCAN": 1.27}, "in_HSE06": {"net_spin_moment_mu_B": 0, "atoms": [{"atom": "Na209", "bonds_angstrom": {"Ge27": 2.521, "Si48": 2.525, "Si43": 2.526, "Si32": 2.533, "Si40": 2.761, "Si38": 2.78, "Ge39": 2.782, "Si24": 2.791, "Ge35": 2.807, "Si56": 2.813}, "iao_charge": 0.75}], "new_bonds_angstrom": {"Si24–Na209": 2.79, "Ge27–Na209": 2.52, "Si32–Na209": 2.53, "Ge35–Na209": 2.81, "Si38–Na209": 2.78, "Ge39–Na209": 2.78, "Si40–Na209": 2.76, "Si43–Na209": 2.53, "Si48–Na209": 2.52, "Si56–Na209": 2.81}, "largest_move_of_a_host_atom_angstrom": {"within 5 Å": 0.16, "beyond": 0.05}, "included_correction_for_periodic_images_eV": 0.05, "near_atoms_angstrom": {"Na209": [0.0, 0.0, 0.0], "Ge27": [1.46, -1.47, -1.44], "Si48": [-1.44, -1.44, 1.49], "Si43": [1.41, 1.46, 1.51], "Si32": [-1.43, 1.48, -1.47], "Si40": [-0.05, 2.76, 0.09], "Si38": [-0.01, -2.78, 0.07], "Ge39": [-2.78, 0.06, 0.03], "Si24": [0.05, 0.02, -2.79], "Ge35": [2.81, 0.05, 0.02], "Si56": [-0.02, 0.01, 2.81], "Ge25": [1.36, 4.05, -1.29], "Si30": [-1.36, -4.04, -1.35], "Si41": [1.35, -4.07, 1.46], "Si44": [4.1, -1.34, 1.44], "Si16": [-1.35, -1.27, -4.16], "Si64": [-1.38, 1.39, 4.13]}}, "change of HSE06's formation energy in a cell of twice the area, eV": -0.01}], "charges_tried_and_not_held": {"HSE06": {"0": "an electron lay in the stack's own empty states, wholly or in part"}, "r²SCAN": {"0": "an electron lay in the stack's own empty states, wholly or in part"}}, "agreement_of_the_functionals": {"formation_energies_of_one_sign": "1 of 1"}, "run_times": ["r²SCAN relaxation in our DFT code (208 atoms): 37 s on 16 vCPUs (AMD EPYC).", "search of the defect's forms with the learned potential PET-MAD, 2 runs (209 atoms): 200 to 229 s each on 16 vCPUs (AMD EPYC, Intel Xeon).", "r²SCAN single point with a search for lower states in our DFT code (208 atoms): 97 s on 16 vCPUs (AMD EPYC).", "r²SCAN rough single points on the proposed forms in our DFT code, 6 runs (209 atoms): 22 to 105 s each on 16 vCPUs (AMD EPYC 9755, Intel Xeon 6975P-C).", "r²SCAN relaxation in our DFT code, 9 runs (209 atoms): 10 to 16 s each on one H100.", "relaxations with a learned potential, and not DFT, 2 runs (209 atoms): 3 to 9 s each on one shared H100.", "r²SCAN single point with a search for lower states in our DFT code (209 atoms): 11 s on one H100.", "HSE06 relaxation in our DFT code (208 atoms): 221 s on 16 vCPUs (AMD EPYC).", "HSE06 single point with a search for lower states in our DFT code, 2 runs (208 to 209 atoms): 31 to 34 s each on one H100.", "HSE06 relaxation in our DFT code, 3 runs (209 to 417 atoms): 14 to 34 s each on one H100.", "HISS single point with a search for lower states in our DFT code (209 atoms): 45 s on one H100.", "HISS single point with a search for lower states in our DFT code (208 atoms): 58 s on one H200.", "TASK single point with a search for lower states in our DFT code (209 atoms): 11 s on one H100.", "TASK single point with a search for lower states in our DFT code (208 atoms): 91 s on 16 vCPUs (AMD EPYC).", "HSE06 relaxation in our DFT code (416 atoms): 40 s on one H200."]}